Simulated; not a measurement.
{"formula": "ZnNi2F6", "space_group": "P4_2/mnm", "property": "Bader charges", "method": {"name": "r²SCAN+U (U = 2.4 eV on Ni), with Bader's analysis of the density", "program": "our DFT code", "known_error": "In our tests on over 100 crystals, our DFT code's and VASP's mean charges of an element differed by 0.01 e in the median, and by about 0.3 e at most, in perchlorates, where our DFT code's match a calculation with all the electrons."}, "notes": ["A Bader charge is not an oxidation state: in a salt it's usually smaller, and in an alloy it also counts how the atoms share the space.", "Our own script averages the atoms' charges, and gives any maximum of the density on a bond between two like atoms of a non-metal or metalloid to those atoms.", "The remaining notes are on the crystal's structure and ground state.", "In our tests on five chlorides and bromides, the gap in r²SCAN with a U was up to 1.5 eV too narrow. We have tested no fluoride, whose gap may be several eV too narrow.", "r²SCAN+U can choose the wrong magnetic order, or give one to a crystal that really has none."], "values": {"mean_charges_e": {"Zn": 1.53, "Ni": 1.51, "F": -0.76}, "mean_basin_volumes_Å3": {"Zn": 8.5, "Ni": 8.8, "F": 12.6}}, "structure": {"cell": {"a": 4.675, "c": 9.289}, "sites": [["Zn", "2a", 0, 0, 0], ["Ni", "4e", 0, 0, 0.3332], ["F", "4f", 0.305, 0.305, 0], ["F", "8j", 0.3027, 0.3027, 0.3322]], "relaxed_in": "r²SCAN+U (U = 2.4 eV on Ni)", "starting_structure": "a calculated one from the Alexandria database"}, "ground_state": {"method": "r²SCAN+U", "program": "our DFT code", "energy_above_hull_meV_per_atom": 1, "magnetic_order": "antiferromagnetic"}, "run_times": {"this_property": ["Our DFT code, r²SCAN+U single point with Bader charges (18 atoms, 192 k-points, spin-polarised): 1.7 min on 4 vCPUs (AMD EPYC)."]}}